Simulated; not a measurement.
{"formula": "Sr5Rh2", "space_group": "C2/c", "property": "relaxed structure and formation energy", "method": {"name": "r²SCAN", "program": "dft", "known_error": "On alloys and other crystals with few anions or none in our tests, it missed measured formation enthalpies by 0.05 eV per atom and volumes by 1.5% on average. Its competing phases and elements may have used any of our builds. Put on one zero, their energies agreed within 0.13 meV per atom in nine of ten, but about one magnetic run in fifty ended in another state."}, "notes": ["A learned potential took the relaxation's first steps, and DFT finished it. No distortion of lower symmetry was looked for, except any that an order of spins or orbitals brings, so the crystal may be unstable against one.", "The hull is built from a list of measured and predicted phases of these elements, in the same method. Most of those were relaxed by a learned potential and then loosely by DFT, which in a few left the potential's cell as it was.", "In our tests the cohesive energies of 22 transition metals missed by 0.4 eV per atom on average, and a compound carries its elements' errors in proportion.", "The states at the Fermi level are averaged over about 0.1 eV.", "A label such as Sr1 counts that element's sites, in the structure's order.", "The formation energy is relative to fcc Sr (ferromagnetic in r²SCAN, unlike the real metal; the moments lower that metal by about 8 meV per Sr atom) and fcc Rh."], "structure": {"cell": {"a": 17.177, "b": 7.036, "c": 7.988, "beta": 96.68}, "sites": [["Sr", "4e", 0, 0.0625, 0.25], ["Sr", "8f", 0.0896, 0.3976, 0.9139], ["Sr", "8f", 0.2142, 0.0788, 0.325], ["Rh", "8f", 0.1114, 0.2195, 0.5832]], "relaxed_in": "r²SCAN", "before_relaxation": {"source": "a calculated one from the Alexandria database", "space_group": "C2/c", "cell": {"a": 17.255, "b": 7.032, "c": 8.022, "beta": 96.96}, "sites": [["Sr", "4e", 0, 0.067, 0.25], ["Sr", "8f", 0.0897, 0.3944, 0.9159], ["Sr", "8f", 0.2153, 0.0795, 0.3233], ["Rh", "8f", 0.1113, 0.2165, 0.5823]]}}, "values": {"formation_energy_eV_per_atom": -0.196, "energy_above_hull_meV_per_atom": 0, "cohesive_energy_eV_per_atom": 3.03, "band_gap_eV": 0.0, "states_at_fermi_level_per_eV_per_atom": 0.52, "unenhanced_sommerfeld_coefficient_mJ_per_K2_per_mol_of_atoms": 1.22, "density_g_per_cm3": 4.46, "volume_Å3_per_atom": 34.25, "magnetic_order": "none", "dimensions_of_bonding": 3, "is_polar": false, "nearest_neighbours_Å": {"Sr–Rh": 2.99}, "neighbours": {"Sr1": "4 Rh (2 at 3.16 and 2 at 3.28 Å) and 8 Sr at 3.66 to 4.09 Å", "Sr2": "3 Rh (1 at 2.99, 1 at 3.02 and 1 at 3.68 Å, the nearest two 138° apart) and 7 Sr at 3.75 to 4.08 Å", "Sr3": "3 Rh (1 at 3.03, 1 at 3.23 and 1 at 3.32 Å) and 2 Sr at 3.66 and 3.79 Å", "Rh": "8 Sr at 2.99 to 3.68 Å"}, "lowest_mixture_of_other_formulas": [{"formula": "Sr4Rh", "space_group": "Cmce", "share_of_atoms": 0.816, "formation_energy_eV_per_atom": -0.169, "structure_is_from": "OQMD"}, {"formula": "SrRh2", "space_group": "Fd-3m", "share_of_atoms": 0.184, "formation_energy_eV_per_atom": -0.278, "structure_is_from": "the Materials Project"}], "energy_above_that_mixture_meV_per_atom": -7}, "notes_on_the_results": {"notes": ["Learned potentials relaxed some other structures of this formula and put them higher, and DFT didn't calculate them. The nearest is in space group P6_3/mmc, and is estimated to lie about 135 meV per atom higher.", "The relaxed crystal is itself among the listed phases, one from Alexandria.", "No moments survive from a start with parallel spins."]}, "run_times": {"relaxation_and_ground_state": ["The learned potential PET-MAD, first guess at the structure, which DFT may not use (14 atoms): 11 s on 4 vCPUs (Intel Xeon).", "r²SCAN single point, 4 runs (14 atoms): from 12 s (72 k-points, light settings) to 90 s (24 k-points, spin-polarised) on 4 vCPUs, summing to 4.0 min.", "r²SCAN relaxation (14 atoms, 100 k-points, 4 steps): 16 s on 16 vCPUs (AMD EPYC).", "r²SCAN single point with band energies (14 atoms, 100 k-points, bands at 157 k-points): 44 s on 4 vCPUs (Intel Xeon 6975P-C).", "Together these used 24 vCPU-minutes."]}}